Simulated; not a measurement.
{"formula": "Zr2MoCu", "space_group": "Fm-3m", "property": "optical response and colour of a metal", "method": {"name": "r²SCAN", "program": "dft", "known_error": "In our tests on 21 metals, its reflectance near 633 nm missed the measured one by 4 percentage points in the median, but by 19 to 28 in copper, TiN and AuAl₂, and in an earlier test by 38 in VN."}, "notes": ["The spectrum is that of independent particles, without local fields or spin–orbit coupling. The free electrons' damping isn't calculated, but taken as 0.1 eV. The transitions between bands are smeared by 0.1 eV, and their lifetimes, which would smooth peaks and dips, are left out.", "A reflectance is a flat surface's at normal incidence, and the colour is that of its mirror reflection in daylight. They and ε are means over polarisations. The film is free-standing and has that mean ε, and the sunlight is AM1.5G. The sphere is far smaller than the wavelength, and a value for a range is a mean over photon energy. The dip is the lowest clear local minimum from 390 to 750 nm, and its place is only rough.", "r²SCAN puts the filled d bands of Cu too high, so any transitions from them begin too low, in a true metal by some tenths of an eV.", "The lowest plasmon is taken as the first energy at which ε₁ rises through zero with an ε₂ under 2, or under 5 if that zero is sharp. The strongest peak of energy loss can lie far higher. Over 8 eV ε₁ often grazes zero, so the plasmon can be many eV wide, and another zero could have counted. Its energy hasn't been tested against measurement."], "structure": {"cell": {"a": 6.595}, "sites": [["Zr", "8c", 0.25, 0.25, 0.25], ["Mo", "4a", 0, 0, 0], ["Cu", "4b", 0.5, 0.5, 0.5]], "relaxed_in": "r²SCAN", "starting_structure": "a calculated one from the Alexandria database"}, "values": {"unscreened_plasma_energy_of_free_electrons_eV": 4.7, "lowest_plasmon_eV": 13.0, "interband_onset_eV": null, "reflectance_percent": {"450 nm": 47, "550 nm": 61, "633 nm": 66, "650 nm": 66}, "permittivity_at_633_nm": {"ε1": -10, "ε2": 26}, "dip_in_reflectance": {"wavelength_nm": 450, "reflectance_percent": 47}, "interband_ε2": {"0.5 eV": 60, "0.75 eV": 72, "1 eV": 44, "1.25 eV": 44, "1.5 eV": 41, "2 eV": 24, "3 eV": 17, "5 eV": 7.9}, "plasmonic_quality_−ε1/ε2_at_633_nm": 0.4, "colour_CIELAB": {"L*": 82, "a*": 3, "b*": 12, "C*": 12}, "sunlight_absorbed_by_an_opaque_piece_percent": 37, "daylight_through_a_10_nm_film_percent": 24, "absorption_of_a_small_sphere_in_water_um2_per_um3": {"400 to 700 nm": 14, "700 to 1350 nm": 3.4}, "mean_interband_ε2_from_800_to_2500_nm": 53}, "ground_state": {"method": "r²SCAN", "program": "dft", "energy_above_hull_meV_per_atom": 79, "magnetic_order": "none"}, "notes_on_the_results": {"notes": ["The mean ε₁ first rises through zero at 0.62 eV, but with an ε₂ of 78 that is too damped to count as a plasmon. The lowest zero that is sharp, or has little loss, is the plasmon at 13.00 eV.", "Up to 8 eV, the mean ε₂ of the transitions between bands has local peaks of 72 at 0.7 eV and 23 at 3.8 eV. It is already over 1 at 0.3 eV, the lowest energy that is looked at, so no onset is given. A clear window, in which it stays under 1 just above the plasmon, is looked for only where the plasmon lies under 5 eV.", "Between 0.5 and 5 eV, a small sphere of it in water absorbs with its most prominent peak at 3.44 eV, where its cross-section for each volume is 22 μm² per μm³ and ε is 1.1 + 16i. By 5 eV that cross-section has risen further, to 68. The sphere's plasmon needs ε₁ near −3.5 and a small ε₂."]}, "run_times": {"this_property": ["r²SCAN single point with independent-particle optics (4 atoms, 1,024 k-points, 67 bands, k·p interpolation between the k-points): 13 s on 4 vCPUs (AMD EPYC)."]}}